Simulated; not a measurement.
{"formula": "Cd2SiS4", "space_group": "I-42m", "property": "refractive index and optical absorption", "method": {"name": "r²SCAN+rVV10 by independent particles, moved to HSE06's gap, without excitons, local fields, phonons or spin–orbit coupling", "program": "dft", "known_error": "In our tests on 54 crystals with direct gaps over 1.2 eV, it missed the refractive index measured below the gap by 3% on average, while Abbe numbers were about a quarter too high, and absorption near the edge was often only half the measured."}, "notes": ["The onsets share the error of HSE06's gap. In our tests on 150 semiconductors to which it gave 1 to 4 eV, HSE06 missed the measured gap by 0.3 eV on average, and was up to about 1 eV too narrow in ionic ones.", "The remaining notes are on the crystal's structure and ground state.", "The gap in r²SCAN+rVV10 is typically 20 to 30% too narrow, by our tests."], "values": {"refractive_index_at_long_wavelengths": 2.23, "electronic_permittivity": 4.95, "refractive_index_at_589_nm": 2.32, "refractive_index_at_589_nm_by_polarisation": {"across c": 2.33, "along c": 2.28}, "birefringence_at_long_wavelengths": 0.048, "birefringence_at_589_nm": 0.048, "abbe_number": 18, "onset_of_direct_absorption_at_1_per_μm_eV": 3.74, "onset_above_band_gap_eV": 0.45, "onset_of_direct_absorption_at_10_per_μm_eV": 4.4, "direct_absorption_at_589_nm_per_μm": 0, "efficiency_of_an_ideal_solar_cell_0.5_μm_thick_by_direct_absorption_percent": 0.4}, "structure": {"cell": {"a": 5.929, "c": 9.642}, "sites": [["Cd", "4d", 0, 0.5, 0.25], ["Si", "2a", 0, 0, 0], ["S", "8i", 0.2235, 0.2235, 0.1046]], "relaxed_in": "r²SCAN+rVV10", "starting_structure": "a calculated one, made by putting other elements into a structure from the Materials Project or the Crystallography Open Database and relaxing it with the learned potential PET-OMat"}, "ground_state": {"method": "r²SCAN+rVV10", "program": "dft", "energy_above_hull_meV_per_atom": 7, "magnetic_order": "none"}, "notes_on_the_results": {"notes": ["Every transition is moved up by 0.63 eV, which makes the least direct gap 3.71 eV, as in HSE06. The band gap in HSE06 is 3.29 eV, and without phonons nothing is absorbed between the two.", "The transition across r²SCAN+rVV10's least direct gap, at Γ, is allowed: its Kane energy 2|p|²/m is 6.86 eV, as a mean over polarisations (10 across c and 0.00 along c). That is summed over the 2 transitions within about 0.03 eV of the lowest. Another strong transition lies only 0.10 eV higher, and isn't counted.", "Some polarisation reaches 1 per μm at 3.72 eV, and at 3.81 eV all of them do, a spread of 0.09 eV. By axis, it is first reached at 3.72 eV across c and 3.81 eV along c.", "Up to 11 eV, the mean ε₂, smoothed by 0.1 eV, has peaks of 5.8 at 5.0 eV, 8.6 at 6.2 eV and 7.3 at 8.4 eV."]}, "run_times": {"this_property": ["HSE06 single point with band energies (7 atoms, 75 k-points, bands at 4 k-points): 10 s on 16 vCPUs (AMD EPYC 9R45).", "r²SCAN+rVV10 single point with independent-particle optics (7 atoms, 5×5×5 k-mesh, 66 bands, k·p interpolation between the k-points): 47 s on 4 vCPUs (Intel Xeon).", "r²SCAN+rVV10 single point with independent-particle optics (7 atoms, 5×5×5 k-mesh, 1 k-point for the optics, 15 empty bands): 38 s on 4 vCPUs (Intel Xeon).", "Together these used 8.3 vCPU-minutes."]}}